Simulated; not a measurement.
{"formula": "CaCoN", "space_group": "P4/mmm", "property": "infrared spectrum", "method": {"name": "r²SCAN+U (U = 2.3 eV on Co), from the harmonic vibrations at Γ and the Born charges, with those charges from Berry phases, and with the electronic permittivity in PBEsol+U (U = 3.32 eV on Co)", "program": "dft", "known_error": "In our tests of r²SCAN on 200 measured infrared and Raman lines of 41 crystals, half of the frequencies were within 1.6% and nine in ten within 7%, soft ones worst, but no intensity was compared with a measurement; none of those tests was on a magnet or was in r²SCAN+U."}, "notes": ["By symmetry, the optical modes are 2Ag + 2B1g + B2g + B3g, seen in Raman spectra alone; 3B1u + 3B2u + 2B3u, seen in infrared spectra alone; and Au, seen in neither.", "Only a few kinds of bond are examined in naming a mode's motion, so it may also stretch others.", "The lines are at their harmonic, transverse frequencies. Stability away from Γ wasn't calculated. Intensities are areas, averaged over directions and for a mole of the formula as it's written. A relative one has the largest as 100, and is null where symmetry forbids the line. Brackets give the direction of the field that is absorbed. Only the main shares of the kinetic energy are given.", "The remaining notes are on the crystal's structure and ground state.", "r²SCAN can choose the wrong magnetic order, or give one to a crystal that really has none."], "caution": "The crystal's structure or ground state is in some doubt; see the notes after the results.", "values": {"infrared_active_lines": 8, "strongest_line_cm-1": 775, "its_intensity_km_per_mol": 1580, "total_intensity_km_per_mol": 2523, "highest_polar_longitudinal_frequency_cm-1": 864, "lines": [{"frequency_cm-1": 87, "symmetry": "B1g", "relative_intensity": null, "raman_active": true, "kinetic_energy": "Ca 67%, N 33%"}, {"frequency_cm-1": 150, "symmetry": "Au", "relative_intensity": null, "raman_active": false, "kinetic_energy": "Co 100%"}, {"frequency_cm-1": 151, "symmetry": "B1u (∥ c)", "relative_intensity": 0, "raman_active": false, "kinetic_energy": "Co 100%"}, {"frequency_cm-1": 184, "symmetry": "B1u (∥ c)", "relative_intensity": 9, "raman_active": false, "kinetic_energy": "Ca 64%, Co 29%"}, {"frequency_cm-1": 205, "symmetry": "B2g", "relative_intensity": null, "raman_active": true, "kinetic_energy": "Ca 100%"}, {"frequency_cm-1": 212, "symmetry": "B2u (∥ b)", "relative_intensity": 16, "raman_active": false, "kinetic_energy": "Ca 60%, Co 40%"}, {"frequency_cm-1": 212, "symmetry": "B3u (∥ a)", "relative_intensity": 16, "raman_active": false, "kinetic_energy": "Ca 60%, Co 39%"}, {"frequency_cm-1": 231, "symmetry": "Ag", "relative_intensity": null, "raman_active": true, "kinetic_energy": "Ca 95%"}, {"frequency_cm-1": 262, "symmetry": "B1g", "relative_intensity": null, "raman_active": true, "kinetic_energy": "N 67%, Ca 33%"}, {"frequency_cm-1": 340, "symmetry": "Ag", "relative_intensity": null, "raman_active": true, "kinetic_energy": "N 95%"}, {"frequency_cm-1": 369, "symmetry": "B2u (∥ b)", "relative_intensity": 7, "raman_active": false, "kinetic_energy": "N 59%, Co 38%"}, {"frequency_cm-1": 375, "symmetry": "B3u (∥ a)", "relative_intensity": 9, "raman_active": false, "kinetic_energy": "N 88%"}, {"frequency_cm-1": 380, "symmetry": "B2u (∥ b)", "relative_intensity": 2, "raman_active": false, "kinetic_energy": "Co 70%, N 29%"}, {"frequency_cm-1": 759, "symmetry": "B3g", "relative_intensity": null, "raman_active": true, "kinetic_energy": "N 100%", "motion": "stretches Co–N"}, {"frequency_cm-1": 775, "symmetry": "B1u (∥ c)", "relative_intensity": 100, "raman_active": false, "kinetic_energy": "N 81%, Co 19%", "motion": "stretches Co–N"}]}, "structure": {"cell": {"a": 3.574, "c": 3.528}, "sites": [["Ca", "1a", 0, 0, 0], ["Co", "1d", 0.5, 0.5, 0.5], ["N", "1c", 0.5, 0.5, 0]], "relaxed_in": "r²SCAN", "starting_structure": "a calculated one from the Alexandria database"}, "ground_state": {"method": "r²SCAN", "program": "dft", "energy_above_hull_meV_per_atom": 23, "magnetic_order": "antiferromagnetic"}, "notes_on_the_results": {"notes": ["In r²SCAN the gap is under 0.3 eV, so the crystal was relaxed again in r²SCAN+U, with a U of 2.3 eV on Co. These results are for that crystal, and the structure that is given is the one from which it began. The new cell is 2.6% larger, with the space group Fmmm, and its gap on the k-mesh is 0.59 eV. Any axes, sites and symmetries in these results are that group's. HSE06 gave no electronic permittivity. The response to a field didn't converge with the k-points of our usual mesh, and no finer one was run. So PBEsol stood in for HSE06, with a U of 3.32 eV on Co. In our tests PBEsol+U's value was 8 to 34% above HSE06's in seven magnets, and 81% in one with a narrow gap, so it doesn't compare well with another crystal's in HSE06.", "The Born charges, as means over directions and each element's atoms, are 2.66 for Ca, −0.17 for Co and −2.49 for N. A line's dipole needn't follow from the mean Born charges, since their principal values run from 1.96 to 3.03 for Ca, from −1.63 to 2.70 for Co and from −4.65 to −1.40 for N.", "The remaining notes are on the crystal's structure and ground state.", "The crystal lies 23 meV per atom above another structure of this formula, one built by analogy with a form of CaNiN, in space group P4_2/mmc.", "Calculated moments can open a gap as narrow as this crystal's in one that is really a metal, as r²SCAN's do in TaSe₂, though a real gap may also be wider."]}, "run_times": {"this_property": ["r²SCAN+U single point, 7 runs (6 atoms, spin-polarised): from 8 s (5×5×5 k-mesh) to 36 s (8×8×8 k-mesh) on 4 vCPUs (Intel Xeon), summing to 1.7 min.", "r²SCAN+U search for the lowest filling of the orbitals, 3 runs (6 atoms, 3×3×3 k-mesh, spin-polarised, light settings): 9 to 40 s each on 4 vCPUs (Intel Xeon), summing to 82 s.", "r²SCAN+U relaxation (6 atoms, 192 k-points, spin-polarised, 6 steps): 29 s on 4 vCPUs (Intel Xeon).", "r²SCAN+U relaxation, 3 runs (6 atoms, spin-polarised): from 9 s (6×6×6 k-mesh, 4 steps) to 19 s (6×6×6 k-mesh, 6 steps) on 16 vCPUs, summing to 37 s.", "r²SCAN+U single point with band energies (6 atoms, 432 k-points, bands at 400 k-points, spin-polarised): 27 s on 16 vCPUs (Intel Xeon).", "r²SCAN+U single point with band energies (6 atoms, 432 k-points, bands at 5 k-points, spin-polarised): 27 s on 4 vCPUs (Intel Xeon).", "r²SCAN+U finite-difference Γ-point phonons with their ground state (6 atoms, 432 k-points, spin-polarised): 6.6 min on 16 vCPUs (Intel Xeon).", "r²SCAN+U single point with Berry-phase polarisation, 6 runs (6 atoms, 8×8×8 k-mesh, spin-polarised): 43 to 63 s each on 4 vCPUs (Intel Xeon), summing to 5.6 min.", "r²SCAN+U single point with Berry-phase polarisation, 3 runs (6 atoms, 8×8×8 k-mesh, spin-polarised): 30 s to 1.7 min each on 16 vCPUs, summing to 3.8 min.", "HSE06 single point (6 atoms, 90 k-points, spin-polarised): 2.7 min on 16 vCPUs (Intel Xeon).", "HSE06 DFPT permittivity and Born charges with their ground state (6 atoms, 90 k-points, spin-polarised): 14 min on 16 vCPUs (AMD EPYC).", "PBEsol+U single point, 5 runs (6 atoms, spin-polarised): from 7 s (4×4×4 k-mesh, light settings) to 24 s (432 k-points) on 4 vCPUs (Intel Xeon), summing to 60 s.", "PBEsol+U search for the lowest filling of the orbitals, 2 runs (6 atoms, 3×3×3 k-mesh, spin-polarised, light settings): 6 to 11 s each on 4 vCPUs (Intel Xeon).", "PBEsol+U single point with band energies (6 atoms, 432 k-points, bands at 400 k-points, spin-polarised): 24 s on 16 vCPUs (Intel Xeon).", "PBEsol+U single point with band energies (6 atoms, 432 k-points, bands at 15 k-points, spin-polarised): 27 s on 4 vCPUs (Intel Xeon).", "PBEsol+U DFPT permittivity and Born charges with their ground state (6 atoms, 432 k-points, 1,024-point k-mesh for the density and further k-points of its own for the field's response, spin-polarised): 8.8 min on 16 vCPUs (Intel Xeon).", "Together these used 11 vCPU-hours."]}}